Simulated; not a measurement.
{"fragment": "CH2C(CH2)N", "formula": "C3H4N", "face": "η₂-CuAl(001)", "about": "Part of a network of reactions for the thermal atomic layer deposition of CuAl on itself. The slab was cut from the crystal at rev-vdW-DF2's lattice (a = 12.064, b = 4.085, c = 6.914 Å), and is 11.3 Å thick, with its lowest 70% of atoms held and Al and Cu outermost. That cell is monoclinic, with β = 124.9°. In rev-vdW-DF2 it had the lowest surface energy of 43 endings of 6 low-index faces that aren't polar, each in its smallest cell, at chemical potentials midway between those of the film's equilibria with its two neighbouring solids. In rev-vdW-DF2's tests of this slab with Cl, CO and an adatom, a finer k-mesh than the energies' moved an energy of adsorption by up to 0.02 eV (1.6%), a wider cell (where the site was the same) by 0.01 eV (1.1%), and more held layers by 0.05 eV (3.6%), where the percentages are of those energies' mean size. The film is taken to be this form of the crystal, though it may grow in another, or be amorphous.", "method": "Plane-wave PAW DFT. rev-vdW-DF2 made the structures and vibrations, from starts that learned potentials proposed, and r²SCAN+rVV10, optB88-vdW and RPBE are single points on those structures. optB88-vdW is close kin to rev-vdW-DF2, so their agreement shows little, and RPBE has no dispersion, so it binds large fragments too weakly. A star marks what is adsorbed. Each fragment is alone in its cell on a clean face, where a film that grows is crowded and rough. Energies are electronic, with no zero-point energy unless they say so. The slab is Al60Cu55, with its lowest 80 atoms held, in a cell of 1.23 nm² by 27.5 Å, with a dipole correction. Its k-mesh is 2×2 shifted for structures and 3×3 shifted for energies, which are extrapolated from a Gaussian smearing of 0.2 eV. Each energy had a search for lower electronic states. rev-vdW-DF2's also tested for a magnet, and the other methods have spin only where it found one. Free molecules and solids were relaxed in rev-vdW-DF2 too, in cells and meshes of their own, and each method has one cutoff for them and the slab. Atoms count as bonded within 1.22 times the sum of their covalent radii plus 0.1 Å, and hollows of different stacking aren't told apart. Wavenumbers are with the slab held still, so by the reduced mass the stretch of a bond to one of its atoms is too low, by up to about half where that atom is much the lighter.", "search": "The learned potential PET-MAD relaxed 112 starts, which were made by docking it at random sites. It then tried 64 changes to the lowest. Another learned potential relaxed 144 more starts. DFT relaxed 2 of the proposed structures.", "known_errors": ["Against 9 binding energies of H, O and small molecules on Ru, Rh and Ir, derived from measurements, the mean absolute error was 0.33 eV (29% of the mean size) in rev-vdW-DF2, 0.49 (43%) in r²SCAN+rVV10, 0.33 (29%) in optB88-vdW and 0.29 (25%) in RPBE. In rev-vdW-DF2, all of them were too strong. RPBE's error is mostly that of NH₃ and two alkanes, which it binds too weakly or not at all. In rev-vdW-DF2, 7 differences between them of over 0.2 eV (0.61 on average) were 25% off, and 100% had the right sign. So rev-vdW-DF2 missed our pass mark (0.2 eV and 25%, with differences under 50% off and 85% right in sign). Trends between faces are barely tested. No measured case had a halogen, a precursor or a large ligand, or was on Mo or a compound.", "A random 75 early fragments were searched again, about three times as hard and from another seed. In rev-vdW-DF2 that found a state over 0.1 eV lower (3% of a mean formation energy) in 6 of them, by at most 0.8 eV. The larger ones among them had had about 50 to 65 starts on PET-MAD, where later ones have 112."], "first_starts_that_became_something_else_on_PET-MAD": {"cyclo[C(CH2)CH2N]*": 7, "cyclo[C(N)CH2CH2]*": 1}, "formation_energy_eV": {"reaction": "3 CH4(g) + NH3(g) → CH2C(CH2)N* + 5.5 H2(g)", "rev-vdW-DF2": 2.15, "r²SCAN+rVV10": 2.57, "optB88-vdW": 1.94, "RPBE": 3.46, "range": "1.52 eV, 60% of their mean size (0.63 eV without RPBE)", "signs": "agree"}, "in_rev-vdW-DF2": {"bonded": "C to 1 Al (×2); N to 1 Al and 1 Cu", "bonds_to_the_slab_Å": {"C1–Al(s)": [2.04], "C5–Al(s)": [2.08], "N8–Al(s)": [1.84], "N8–Cu(s)": [2.04]}, "own_bonds_Å": {"C1–H2": 1.1, "C1–H3": 1.1, "C1–C4": 1.47, "C4–C5": 1.46, "C5–H6": 1.1, "C5–H7": 1.1, "C4–N8": 1.33}, "bader_charge_e": -2.05, "bader_charges_e": {"C1": -0.58, "H2": 0.03, "H3": 0.0, "C4": 0.55, "C5": -0.55, "H6": 0.01, "H7": 0.01, "N8": -1.52}, "work_function_eV": {"clean": 4.09, "with_it": 4.16}, "d_band_centre_of_the_bonded_atoms_when_clean_eV": -3.45, "largest_move_of_a_slab_atom_Å": 0.46, "poses_and_their_eV_above_it_on_the_structures_mesh": [["C to 1 Al (×2); N to 1 Al and 1 Cu", 0.0], ["C to 1 Cu; C to 1 Al; N to 2 Al", 0.19]], "structure_Å": "C1 0.00 0.00 2.11; H2 -0.40 -0.91 2.58; H3 0.89 0.36 2.66; C4 -1.05 1.01 1.92; C5 -0.69 2.41 2.11; H6 -1.56 3.07 2.27; H7 0.10 2.59 2.85; N8 -2.20 0.66 1.37; Al(s) 0.31 -0.64 0.20; Al(s) -0.03 2.99 0.23; Cu(s) -2.29 -0.89 0.04; Al(s) -3.35 1.48 0.18"}, "run_times": ["a search for a fragment's poses with the learned potential PET-MAD (123 atoms): 1,197 s on 16 vCPUs (Intel Xeon).", "relaxations with a learned potential, and not DFT (123 atoms): 28 s on one shared H100.", "rev-vdW-DF2 relaxation of a slab, 3 runs (115 to 123 atoms): 109 to 314 s each on 16 vCPUs (Intel Xeon).", "rev-vdW-DF2 single point on a slab, with a search for lower electronic states, 3 runs (115 to 123 atoms): 61 to 696 s each on 16 vCPUs (AMD EPYC, Intel Xeon).", "r²SCAN+rVV10 single point on a slab, with a search for lower electronic states, 2 runs (115 to 123 atoms): 171 to 314 s each on 16 vCPUs (AMD EPYC).", "optB88-vdW single point on a slab, with a search for lower electronic states, 2 runs (115 to 123 atoms): 194 to 266 s each on 16 vCPUs (Intel Xeon).", "RPBE single point on a slab, with a search for lower electronic states, 2 runs (115 to 123 atoms): 43 to 52 s each on 16 vCPUs (AMD EPYC).", "rev-vdW-DF2 force constants of an adsorbate by finite differences in the DFT code, 2 runs (123 atoms): 824 to 829 s each on 16 vCPUs (AMD EPYC)."]}